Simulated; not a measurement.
{"formula": "Mg4Au2Sn", "space_group": "R-3m", "property": "Bader charges", "method": {"name": "r²SCAN, with Bader's analysis of the density", "program": "our DFT code", "known_error": "In our tests on over 100 crystals, our DFT code's and VASP's mean charges of an element differed by 0.01 e in the median, and by about 0.3 e at most, in perchlorates, where our DFT code's match a calculation with all the electrons."}, "notes": ["A Bader charge is not an oxidation state: in a salt it's usually smaller, and in an alloy it also counts how the atoms share the space.", "Our own script averages the atoms' charges, and gives any maximum of the density on a bond between two like atoms of a non-metal or metalloid to those atoms.", "Electrons between the atoms, as in an electride, count as an atom's unless the density has a maximum there.", "The values leave out spin–orbit coupling."], "structure": {"cell": {"a": 4.632, "c": 23.598}, "sites": [["Mg", "6c", 0, 0, 0.1308], ["Mg", "6c", 0, 0, 0.3889], ["Au", "6c", 0, 0, 0.2446], ["Sn", "3a", 0, 0, 0]], "relaxed_in": "r²SCAN", "starting_structure": "a calculated one from the Alexandria database"}, "values": {"mean_charges_e": {"Mg": 1.54, "Au": -2.48, "Sn": -1.22}, "mean_basin_volumes_Å3": {"Mg": 7.0, "Au": 42.0, "Sn": 34.0}}, "ground_state": {"method": "r²SCAN", "program": "our DFT code", "energy_above_hull_meV_per_atom": 80, "magnetic_order": "none"}, "run_times": {"this_property": ["Our DFT code, r²SCAN single point with Bader charges (7 atoms, 784 k-points): 20 s on 4 vCPUs (AMD EPYC)."]}}